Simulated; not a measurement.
{"formula": "Cs2KCa2Cl7", "space_group": "I4/mmm", "property": "spin–orbit splittings at the band edges", "method": {"name": "r²SCAN with spin–orbit coupling", "program": "dft", "known_error": "In our tests on 11 semiconductors with no atom heavier than tellurium, r²SCAN's split-off energies were typically 5% under the measured ones (in Carrier and Wei, arXiv:cond-mat/0403409), while its gaps are usually too narrow, and its spin splittings have had only one test against measurement (Sakano et al., arXiv:1205.3005)."}, "notes": ["The bands, and so the gap, were made self-consistent with spin–orbit coupling, with no atom moved.", "The crystal has an inversion, which with time reversal keeps every level twofold, so no band's spins are split.", "Coordinates of k are in the reciprocal axes of the conventional cell.", "The remaining notes are on the crystal's structure and ground state.", "The gap of a halide in r²SCAN+rVV10 is typically 25 to 35% too narrow, by our tests."], "values": {"r²SCAN_gap_without_the_coupling_eV": 5.79, "r²SCAN_gap_with_the_coupling_eV": 5.78, "valence_top_at": "zone-boundary point k = (0.5, 0.5, 0)", "conduction_bottom_at": "Γ", "valence_spin_splitting_meV": 0, "valence_spin_splitting_coefficient_α_eV_Å": 0, "conduction_spin_splitting_meV": 0, "conduction_spin_splitting_coefficient_α_eV_Å": 0}, "structure": {"cell": {"a": 5.323, "c": 27.57}, "sites": [["Cs", "4e", 0, 0, 0.1817], ["K", "2a", 0, 0, 0], ["Ca", "4e", 0, 0, 0.4029], ["Cl", "2b", 0, 0, 0.5], ["Cl", "4e", 0, 0, 0.3053], ["Cl", "8g", 0, 0.5, 0.0919]], "relaxed_in": "r²SCAN+rVV10", "starting_structure": "a calculated one from the Alexandria database"}, "ground_state": {"method": "r²SCAN+rVV10", "program": "dft", "energy_above_hull_meV_per_atom": 42, "magnetic_order": "none"}, "notes_on_the_results": {"notes": ["Without the coupling, neither edge is a threefold level that lies clear of the other bands, so no split-off energy is given."]}, "run_times": {"this_property": ["r²SCAN single point, 2 runs (12 atoms): 10 s (25 k-points) and 18 s (100 k-points) on 4 vCPUs (Intel Xeon).", "r²SCAN single point with band energies, 2 runs (12 atoms, 25 k-points): 16 s (bands at 19 k-points) and 22 s (bands at 30 k-points) on 4 vCPUs (Intel Xeon).", "r²SCAN+SOC single point with band energies (12 atoms, 25 k-points, with a search for the band edges over many further k-points): 6 s on 16 vCPUs (AMD EPYC).", "Together these used 6.0 vCPU-minutes."]}}